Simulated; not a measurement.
{"formula": "Sr8Au2N", "space_group": "C2/m", "property": "Bader charges", "method": {"name": "r²SCAN+rVV10, with Bader's analysis of the density", "program": "our DFT code", "known_error": "In our tests on over 100 crystals, our DFT code's and VASP's mean charges of an element differed by 0.01 e in the median, and by about 0.3 e at most, in perchlorates, where our DFT code's match a calculation with all the electrons."}, "notes": ["Sites are numbered by element in the order of the structure's list, and are given only where an element's atoms differ by 0.05 e or more.", "A Bader charge is not an oxidation state: in a salt it's usually smaller, and in an alloy it also counts how the atoms share the space.", "Our own script averages the atoms' charges, and gives any maximum of the density on a bond between two like atoms of a non-metal or metalloid to those atoms.", "Electrons between the atoms, as in an electride, count as an atom's unless the density has a maximum there.", "The values leave out spin–orbit coupling."], "values": {"mean_charges_e": {"Sr": 0.83, "Au": -2.31, "N": -2.06}, "charges_of_unlike_sites_e": {"Sr1": 0.93, "Sr2": 0.61, "Sr3": 0.96, "Sr4": 0.85}, "mean_basin_volumes_Å3": {"Sr": 35.4, "Au": 56.3, "N": 24.2}}, "structure": {"cell": {"a": 23.676, "b": 4.069, "c": 8.725, "beta": 90.5}, "sites": [["Sr", "4i", 0.1087, 0, 0.9904], ["Sr", "4i", 0.1158, 0, 0.5046], ["Sr", "4i", 0.2518, 0, 0.2448], ["Sr", "4i", 0.494, 0, 0.797], ["Au", "4i", 0.3532, 0, 0.7522], ["N", "2a", 0, 0, 0]], "relaxed_in": "r²SCAN+rVV10", "starting_structure": "a calculated one from the Alexandria database"}, "ground_state": {"method": "r²SCAN+rVV10", "program": "our DFT code", "energy_above_hull_meV_per_atom": 53, "magnetic_order": "none"}, "run_times": {"this_property": ["Our DFT code, r²SCAN+rVV10 single point with Bader charges (11 atoms, 240 k-points): 23 s on 16 vCPUs (AMD EPYC)."]}}